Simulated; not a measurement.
{"formula": "PdCu4Sb", "space_group": "F-43m", "property": "optical response and colour of a metal", "method": {"name": "r²SCAN", "program": "dft", "known_error": "In our tests on 21 metals, its reflectance near 633 nm missed the measured one by 4 percentage points in the median, but by 19 to 28 in copper, TiN and AuAl₂, and in an earlier test by 38 in VN."}, "notes": ["The spectrum is that of independent particles, without local fields or spin–orbit coupling. The free electrons' damping isn't calculated, but taken as 0.1 eV. The transitions between bands are smeared by 0.1 eV, and their lifetimes, which would smooth peaks and dips, are left out.", "A reflectance is a flat surface's at normal incidence, and the colour is that of its mirror reflection in daylight. They and ε are means over polarisations. The film is free-standing and has that mean ε, and the sunlight is AM1.5G. The sphere is far smaller than the wavelength, and a value for a range is a mean over photon energy. The dip is the lowest clear local minimum from 390 to 750 nm, and its place is only rough.", "r²SCAN puts the filled d bands of Cu too high, so any transitions from them begin too low, in a true metal by some tenths of an eV.", "The lowest plasmon is taken as the first energy at which ε₁ rises through zero with an ε₂ under 2, or under 5 if that zero is sharp. The strongest peak of energy loss can lie far higher. Over 8 eV ε₁ often grazes zero, so the plasmon can be many eV wide, and another zero could have counted. Its energy hasn't been tested against measurement."], "structure": {"cell": {"a": 6.918}, "sites": [["Pd", "4a", 0, 0, 0], ["Cu", "16e", 0.6256, 0.6256, 0.6256], ["Sb", "4c", 0.25, 0.25, 0.25]], "relaxed_in": "r²SCAN", "starting_structure": "a calculated one from the Alexandria database"}, "values": {"unscreened_plasma_energy_of_free_electrons_eV": 5.89, "lowest_plasmon_eV": 15.16, "interband_onset_eV": null, "reflectance_percent": {"450 nm": 56, "550 nm": 66, "633 nm": 70, "650 nm": 68}, "permittivity_at_633_nm": {"ε1": -15, "ε2": 25}, "dip_in_reflectance": {"wavelength_nm": 740, "reflectance_percent": 61}, "interband_ε2": {"0.5 eV": 118, "0.75 eV": 39, "1 eV": 33, "1.25 eV": 26, "1.5 eV": 23, "2 eV": 22, "3 eV": 11, "5 eV": 7.7}, "plasmonic_quality_−ε1/ε2_at_633_nm": 0.59, "colour_CIELAB": {"L*": 85, "a*": 0, "b*": 9, "C*": 9}, "sunlight_absorbed_by_an_opaque_piece_percent": 32, "daylight_through_a_10_nm_film_percent": 24, "absorption_of_a_small_sphere_in_water_um2_per_um3": {"400 to 700 nm": 18, "700 to 1350 nm": 4.6}, "mean_interband_ε2_from_800_to_2500_nm": 41}, "ground_state": {"method": "r²SCAN", "program": "dft", "energy_above_hull_meV_per_atom": 132, "magnetic_order": "none"}, "notes_on_the_results": {"notes": ["The mean ε₁ first rises through zero at 4.53 eV, but with an ε₂ of 5.5 that is too damped to count as a plasmon. The lowest zero that is sharp, or has little loss, is the plasmon at 15.16 eV.", "Up to 8 eV, the mean ε₂ of the transitions between bands has local peaks of 120 at 0.5 eV and 7.8 at 5.0 eV. It is already over 1 at 0.3 eV, the lowest energy that is looked at, so no onset is given. A clear window, in which it stays under 1 just above the plasmon, is looked for only where the plasmon lies under 5 eV.", "Between 0.5 and 5 eV, a small sphere of it in water absorbs with its most prominent peak at 4.30 eV, where its cross-section for each volume is 74 μm² per μm³ and ε is −1.8 + 5.7i. The sphere's plasmon needs ε₁ near −3.5 and a small ε₂."]}, "run_times": {"this_property": ["r²SCAN single point with independent-particle optics (6 atoms, 9×9×9 k-mesh, 88 bands, k·p interpolation between the k-points): 41 s on 4 vCPUs (Intel Xeon)."]}}